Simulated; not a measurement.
{"what": "One H atom of 25 eV hits bare Si(100), with buckled dimers (p(2×2)), after adding 10.2 Cl per nm², along the normal, as an ion from a plasma would", "aimed_at": "point 1 of an evenly scattered sequence", "series": "Other records change one of the energy, the projectile, the angle, the aim and the surface.", "method": "Born–Oppenheimer dynamics on r²SCAN forces from plane-wave PAW DFT in VASP, at a cutoff of 400 eV, with the PAW files Si_GW, H_GW and Cl_h, the Γ point, Gaussian smearing of 0.08 eV and no dipole correction. Our script moved the atoms by velocity Verlet, with a varying time step. The slab was relaxed in r²SCAN, to forces of 0.03 eV/Å, and starts at rest, with no thermal or zero-point motion. The H arrives as a neutral atom with 25 eV far from the surface, and stands for an ion that has been neutralised on its way in. It starts spin-polarised, and the total spin is free to change. The atoms at the slab's back are on weak springs, with friction and a mass of at least 16 daltons, so that they take up the shock as a deep solid would. Atoms over 6.1 Å to the side of the first contact have a weaker friction, which takes up what would have spread sideways, unless the projectile has touched them or they're off their sites. Spin-polarised states are tried as atoms come loose. They're also tried every 70 steps while a bond is broken. From 4 fs on, up to 32 more trials come every four steps while a recoil of B, C, N, O, S, Se, Mo or W that has been torn from its bonds has no moment, or has come back with a high spin (when a lower one is tried), and up to 20 of them every ten steps while a bond is broken and there's no spin. A torn recoil counts as loose. If a trial's state is lower, and the atom or group that gains the moment is loose, that gets the difference back as motion, having been pulled back by too high a state. Otherwise the difference is lost. Whatever comes clear of the slab is taken out of the cell, and its energy is corrected for the rest of its way by calculating it and the slab apart. The run ends 60 fs after the last atom had 1 eV or was on its way out, or at a limit of time or steps. It goes on for up to 510 fs after the hardest collision while a halogen, or a projectile heavier than He, is driven in and most of the energy is potential, since it may then rebound. If a bond has changed, an atom other than H is over 2 Å from its place, or the slab has gained or lost an atom, it's then relaxed with its back held, which is a sudden quench. Any fall to another spin state that VASP made by itself, between trials, counts in the total's error.", "surface": "The slab was cut from the bulk crystal, with 7 atomic layers and an H-capped back. The lowest 2 layers and their H are held. The p(2×2) buckling stands in for the real face's closely related c(4×2). The modified layer is the lowest of 11,095 structures that a search on learned potentials tried, of which r²SCAN+rVV10 in our DFT code relaxed and ranked the best. It needn't be the form that a plasma leaves. For this impact it was repeated sideways, to 2 times the area and thickened by 2.7 Å of its crystal. The cell is Si₁₄₄Cl₂₄H₃₂, over 236 Å², and 15.7 Å thick. Here only 64 atoms count as its back, and the rest are free. Before the impact, as judged by distance, 24 of the cell's 24 Cl atoms are already bonded to the host (as 14 SiCl, 2 SiCl₂ and 2 SiCl₃).", "known_errors": "This is one trajectory, and no yield or mean. The first collision changes smoothly with the aim and the energy, but what leaves and what damage stays can change wholly with a shift of a few tenths of an Å, as a real surface's vibrations would bring. The surface is undamaged, where one under a plasma is soon disordered. The electrons stay in their ground state, so an ion's neutralisation energy and any heating of the electrons are left out. Along the part of its path that lies no more than 1 Å outside the slab, Lindhard and Scharff's formula puts the projectile's loss to them at 5.6 eV (22% of its energy), which is only a rough guide for so slow an atom. The usual cells' sizes and frictions were tested with the learned potential NEP89 and a ZBL repulsion, on 780 impacts of Ar at 25 to 75 eV on 13 surfaces, against cells of about 800 to 1,500 atoms, which for the amorphous ones were wider but no deeper. The projectile's fate was the same in 97%, and the energy that it kept differed by a mean 0.4% of the impact's. Where either cell lost an atom off its top, both lost as many in about 70%. The counts of broken bonds differed by 28% of their mean. This sort of impact hasn't been checked against measurements.", "doubts": ["Some of these results are doubtful; see the notes after them."], "depths": "Depths count down from the host's top, which is the highest atom of its own elements in the slab at rest, outside any loose molecule, and are negative above that. Bonds are judged by distance.", "first_atoms_near_the_line_of_flight_in_r²SCAN": [{"atom": "Cl", "depth_Å": 0.66, "off_the_line_by_Å": 1.55, "bonded_to": "1 Si", "its_shortest_bond_Å": 2.07, "Bader_charge_e": -0.73}, {"atom": "Cl", "depth_Å": 1.95, "off_the_line_by_Å": 1.81, "bonded_to": "1 Si", "its_shortest_bond_Å": 2.07, "Bader_charge_e": -0.75}, {"atom": "Si", "depth_Å": 4.05, "off_the_line_by_Å": 0.89, "bonded_to": "4 Si", "its_shortest_bond_Å": 2.36}, {"atom": "Si", "depth_Å": 5.31, "off_the_line_by_Å": 1.6, "bonded_to": "4 Si", "its_shortest_bond_Å": 2.39}], "outcome_in_r²SCAN": "The H goes right through the slab, and keeps 12.89 eV (51.5% of its energy). Nothing else leaves within 66 fs. The impact reaches the slab's back, so the slab wasn't relaxed.", "the_trajectory_in_r²SCAN": {"fs": 66, "steps": 400, "its_closest_approaches_Å": {"Cl": 0.87, "H": 0.69, "Si": 0.68}, "falls_to_a_lower_electronic_state": ["0.11 eV at 31 fs"], "what_came_clear": [{"what": "H", "through": "the back", "clear_after_fs": 66, "kinetic_energy_far_away_eV": 12.89, "degrees_from_the_normal": 38, "turned_by_degrees": 38, "cost_of_the_rest_of_its_way_when_taken_out_eV": 0.02}], "greatest_kinetic_energy_of_one_of_the_slab's_atoms_eV": {"Si": {"in_the_trajectory": 3.48, "from_a_head-on_collision_of_two_free_atoms": 3.34}, "Cl": {"in_the_trajectory": 0.65, "from_a_head-on_collision_of_two_free_atoms": 2.69}}, "where_the_energy_is_at_the_end_eV": {"the_motion_of_all_that_left": 12.89, "the_motion_of_all_that_stayed": 2.46, "potential_energy": 8.65, "taken_up_by_friction": 0.64, "lost_in_changes_of_electronic_state": 0.11, "lost_by_the_total's_error": 0.25}, "some_steps": {"columns": ["fs", "the projectile's depth, Å", "its kinetic energy, eV", "its nearest atom, Å", "the slab's kinetic energy, eV", "the potential energy, eV"], "rows": [[0.1, -1.89, 25.03, "Cl 2.99", 0.0, -0.03], [1.0, -1.26, 25.0, "Cl 2.48", 0.0, 0.0], [2.0, -0.63, 24.87, "Cl 2.02", 0.0, 0.13], [2.9, 0.0, 24.54, "Cl 1.70", 0.0, 0.45], [3.8, 0.63, 24.36, "Cl 1.57", 0.0, 0.64], [4.7, 1.26, 24.25, "Cl 1.68", 0.0, 0.75], [5.6, 1.89, 24.44, "Cl 1.80", 0.01, 0.55], [6.6, 2.52, 25.17, "Si 1.78", 0.01, -0.2], [13.0, 6.24, 0.33, "Si 0.68", 1.24, 23.62], [18.6, 4.09, 7.7, "Si 0.83", 5.77, 11.54], [34.5, 6.62, 17.07, "Si 1.76", 4.7, 2.97], [50.0, 11.69, 14.62, "Si 1.84", 3.33, 6.72], [65.9, 17.54, 12.91, "H 3.07", 2.48, 8.61]]}}, "the_hardest_collision": {"about": "The step with the greatest force on the projectile, before anything had left. Its potential energy counts from the slab at rest and the projectile far away, and is a single point in each method on r²SCAN's structures. ", "fs": 13.0, "depth_Å": 6.24, "nearest_atom": "Si", "distance_Å": 0.68, "r²SCAN_force_eV_per_Å": 105.6, "the_projectile's_kinetic_energy_eV": 0.33, "potential_energy_eV": {"r²SCAN": 23.62, "r²SCAN+rVV10": 23.6, "PBEsol": 23.49, "RPBE": 23.86}, "the_methods'_spread": "0.37 eV, which is 1% of the impact's energy"}, "tests": [{"test": "The whole impact again in PBEsol, on the slab relaxed in that at the same lattice", "outcome": "The H is reflected, and keeps 20.38 eV (81.5% of its energy). Nothing else leaves within 90 fs. No bond is left broken or new.", "the_projectile's_greatest_depth_Å": 6.04, "the_fastest_recoil_eV": 1.93}, {"test": "The whole impact again in RPBE, on the slab relaxed in that at the same lattice", "outcome": "The H is reflected, and keeps 20.73 eV (82.9% of its energy). Nothing else leaves within 93 fs. No bond is left broken or new.", "the_projectile's_greatest_depth_Å": 6.4, "the_fastest_recoil_eV": 3.42}], "starting_structure": {"about": "36 atoms at and beneath the first contact, relaxed in r²SCAN. All places are in Cartesian Å, with x and y from the aim, and z from the host's top. The line of flight crosses x = y = 0 at z = 3.02.", "cell": [[10.872, 10.872, 0.0], [-10.872, 10.872, 0.0], [0.0, 0.0, 29.7]], "r²SCAN_gap_on_these_k-points_eV": 1.4, "atoms": ["Cl 0.24 3.94 1.03", "Cl 2.74 1.81 0.64", "Cl 3.25 5.06 0.57", "Si 1.97 3.58 0.00", "Cl -0.94 1.24 -0.66", "Cl 0.06 -4.04 -1.08", "Cl -5.04 1.19 -1.07", "Cl 5.84 1.19 -1.07", "Cl -2.55 -1.71 -1.09", "Cl 4.07 -2.50 -1.21", "Cl -2.87 4.34 -1.24", "Cl 1.78 -0.35 -1.95", "Si 1.36 3.57 -2.31", "Si -0.50 2.03 -2.52", "Si 3.10 -1.69 -2.82", "Si 0.64 -4.97 -2.83", "Si 0.64 5.90 -2.83", "Si -2.72 -0.93 -2.99", "Si -4.56 0.63 -3.00", "Si -2.21 3.56 -3.03", "Cl -4.46 -3.97 -3.03", "Si -0.88 0.11 -4.05", "Si 1.77 -3.18 -4.06", "Si 4.52 -0.34 -4.17", "Si -1.02 5.17 -4.27", "Si -3.75 2.41 -4.30", "Si -3.49 -2.71 -4.34", "Si 2.30 3.06 -4.39", "Si 0.44 -1.54 -5.31", "Si 3.22 1.15 -5.47", "Si -2.24 -4.22 -5.61", "Si -2.27 1.17 -5.64", "Si 0.45 3.90 -5.65", "Si 1.80 -0.23 -6.77", "Si -0.86 -2.84 -6.88", "Si -0.89 2.51 -6.97"]}, "notes_on_the_results": {"doubts": ["The run reached its limit of steps at 66 fs, so more might yet have happened."]}, "run_times": ["r²SCAN relaxation in VASP (200 atoms): 1,520 s on 32 vCPUs (AMD EPYC).", "single points of a free atom or molecule in VASP, in several spin states (r²SCAN) (1 atoms): 30 s on 16 vCPUs (AMD EPYC).", "a leg of a r²SCAN trajectory in VASP, 13 runs (201 atoms): 6,173 to 15,398 s each on 32 vCPUs (AMD EPYC, Intel Xeon).", "single points in VASP (r²SCAN, r²SCAN+rVV10, PBEsol, RPBE), 2 runs (200 to 201 atoms): 760 to 1,047 s each on 32 vCPUs (AMD EPYC).", "single points of a free atom or molecule in VASP, in several spin states (r²SCAN, r²SCAN+rVV10, PBEsol, RPBE) (1 atoms): 65 s on 16 vCPUs (AMD EPYC).", "r²SCAN single point in VASP, with Bader's charges by critic2 (200 atoms): 354 s on 32 vCPUs (Intel Xeon).", "PBEsol relaxation in VASP (200 atoms): 1,555 s on 32 vCPUs (AMD EPYC).", "single points of a free atom or molecule in VASP, in several spin states (PBEsol) (1 atoms): 28 s on 16 vCPUs (AMD EPYC).", "a leg of a PBEsol trajectory in VASP, 4 runs (201 atoms): 1,086 to 7,308 s each on 32 vCPUs (AMD EPYC, Intel Xeon).", "RPBE relaxation in VASP (200 atoms): 1,806 s on 32 vCPUs (AMD EPYC).", "single points of a free atom or molecule in VASP, in several spin states (RPBE) (1 atoms): 24 s on 16 vCPUs (AMD EPYC).", "a leg of a RPBE trajectory in VASP, 4 runs (201 atoms): 1,741 to 7,363 s each on 32 vCPUs (AMD EPYC)."]}